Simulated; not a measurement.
{"reaction": "[VOF₃(H₂O)]⁻ + H₂O + H⁺ + e⁻ ⇌ [VF₃(OH)(H₂O)₂]⁻", "what": "Reduction of V(IV) with 3 × fluoride, at a net charge of −1, to V(III), with a proton for each electron", "ligand": {"name": "fluoride", "as_a_neutral_molecule": "HF", "SMILES_without_its_movable_protons,_and_with_its_donors_numbered": "[F-:1]"}, "about": "An equilibrium in water at 25 °C and infinite dilution, of the sort that decides what wet etches, cleans and polishes dissolve and keep in solution. A complex here has one central atom, and is given in its lowest form found, with whatever number of bound waters that has. Ions and ligands are crossed to fill series, so many of these species would really precipitate, polymerise or react further, or form too slowly to be seen, and none of that is considered.", "series": ["Reduction of M(IV) with 3 × fluoride, at a net charge of −1, to M(III), with a proton for each electron", "Reduction of V(IV) with 3 × L, at a net charge of −1, to V(III), with a proton for each electron", "Reduction of V(IV) with n × fluoride, at a net charge of +2 − n, to V(III), with a proton for each electron", "Reduction of V(IV) with 3 × fluoride, at a net charge of q, to V(III), with a proton for each electron"], "method": {"solvent": "There are two models of the water, both inside a continuum. The fuller one gives each solute 12 explicit outer waters, beyond any that are bound to its centre. The other has no outer waters. The continuum has no hydrogen bonds, and hydrates small or highly charged ions too weakly, so without outer waters a reaction that neutralises charge is often too favourable by many powers of ten.", "structures": "The learned potential OrbMol-v2, with a cheap continuum and corrections from DFT, searched the number of bound waters, the donors, the protons' places, the shape and the conformation. The lowest forms were then relaxed in B3LYP-D4 by PySCF, in C-PCM water with SMD's radii, with def2-SVP on H to F, def2-TZVP on heavier atoms (less the main groups' f functions), and diffuse functions on N, chalcogens and halogens. They were ranked by their free energy in ωB97M-V, the main method, less 8 kJ/mol for each bound water, which is our estimate of its gain from outer waters. The lowest was given outer waters, as were any close second and any likely form with one or two more bound waters, which may last only among outer ones. The lowest of those was then taken, by that method and the potential's vibrations, or by DFT's own where those were in doubt. It's used in every method. The model with no outer waters uses the form from which that cluster was begun, which needn't be its own lowest. Except under its clusters, a species is described below as it is with no outer waters.", "outer_waters": "The learned potential searched about 250 arrangements of the outer waters on that form, and B3LYP-D4 relaxed the whole of the likeliest cluster in which the solute keeps its protons and ligands. Its vibrations are from one-sided differences of DFT's forces, less the potential's estimate of their anharmonic error. A solute X has the chemical potential of X(H₂O)₁₂, less that of (H₂O)₁₂ at a twelfth of the liquid's concentration. One minimum so stands for the liquid's many arrangements. Bound waters may come off as it relaxes, which leaves more than 12 outer ones, and those further ones are subtracted at water's own chemical potential. The solute's conformation isn't searched again among the waters, so it may keep an inner hydrogen bond that they would really open. A free ligand, or an ion with only water's ligands, usually has the mean of two or three independent searches. Any CCSD(T) value with outer waters is ωB97M-V's, plus what CCSD(T) changes in the reaction without them, in which each proton is for this counted as H₃O⁺ less H₂O. There is none if a species has another form among the waters.", "free_energies": "All methods share the terms for nuclear motion: a rigid rotor with B3LYP-D4's unscaled harmonic vibrations, from differences of its forces, with Grimme's free-rotor entropy for modes under about 100 cm⁻¹. Small imaginary wavenumbers, which waters' nearly free turns often give, count as real. The terms include the spin's multiplicity and the symmetry number, which for a complex and its clusters is that of its donors on the nearest ideal polyhedron, halved if it's chiral and its ligand isn't. A linear complex has the whole molecule's, if that is larger. Other forms, conformers and orbital degeneracy aren't counted. Solutes are at 1 mol/L, and water is the pure liquid.", "stand_ins": "So it searched again, with a closed-shell element standing in for the centre, for the forms and outer waters of [VOF₃(H₂O)]⁻, and for the forms and outer waters of [VF₃(OH)(H₂O)₂]⁻. DFT relaxed both results with the real element, and the second was taken if it was clearly lower or a new form.", "energies": "Final energies are single points by PySCF, in the def2-TZVPD basis with density fitting, in SMD's continuum of water at 25 °C, with SMD18's radii for Br and I and at least 2 Å for each metal. Elements past Kr have def2's scalar-relativistic core potentials, and there is no other relativity, no spin–orbit coupling and no counterpoise correction. The second continuum is C-PCM, with 1.2 times the van der Waals radii (1.32 Å for H, and at least 2.4 Å for metals) and no surface tensions. The values in a vacuum are on the same structures. There most ions with two or more negative charges don't bind their last electrons, which only the basis holds in. Open shells are unrestricted. Several fillings of the centre's open shell were tried where its levels lie close.", "water": "With outer waters, a water molecule's chemical potential is the step from (H₂O)₁₂ to (H₂O)₁₃, by the means of about 16 searches of each. Without them, it's that of one molecule in the continuum, at 55.34 mol/L.", "electrons": "The electron is at the standard hydrogen electrode, with H₂ gas at 1 bar calculated in the same method.", "properties": "Charges, spins and Wiberg's bond orders are of ωB97M-V's orbitals in SMD, in intrinsic atomic orbitals that are built on the free atoms' Hartree–Fock orbitals. The frontier levels are that calculation's too, where the lowest empty one is often a diffuse state, and the dipole is about the centre of mass.", "tests": "Of 464 species that were searched again with twice the starts, 13 came out over 14 kJ/mol lower with outer waters, which is 2.5 powers of ten in a constant, and 13 as much higher. The largest fall was 25 kJ/mol. Of 925 searches of outer waters on ions that had several, 1 ended over 25 kJ/mol above their middle one, or the lower of two. Such a stray is left out, but wouldn't be noticed in a complex with a ligand, which nearly always has only one. In 189 reactions with no outer waters, ωB97M-V/def2-QZVPPD was 2.9 kJ/mol from the main method on average (4.2% of their free energies' mean size). In 189 reactions with no outer waters, ωB97M-V by Psi4 was 0.9 kJ/mol from the main method on average (1.3% of their free energies' mean size).", "runs": "The runs below include those on rival forms, whose warnings needn't apply to the forms that are used."}, "results": [{"model": "with 12 outer waters", "equation": "[VOF₃(H₂O)]⁻ + H₂O + H⁺ + e⁻ ⇌ [VF₃(OH)(H₂O)₂]⁻", "known_error": "Against 76 potentials that were measured, or follow from measured constants, ωB97M-V's values with 12 outer waters were 0.20 V off on average (34% of their mean size), with a mean error of +0.12. The other methods' average misses were: PBE0-D3(BJ) 0.19, r²SCAN-D4 0.31, CCSD(T) 0.08 (on 12). Between like-charged cases that differ only in the ion or the ligand, the 104 changes were off by 35% of their measured mean size, and 96% of the 83 of 0.2 V or more had the right sign. Within one oxidation state, the 46 changes were off by 14% of their measured mean size, and 100% of the 35 of 0.2 V or more had the right sign. The check of ωB97M-V, whose marks were 0.3 V, 50% and 85%, was passed. For the 6 with this case's charges, the mean error was +0.17, with a standard deviation of 0.39. For the 3 with this ion, the mean error was +0.43. Too few have this ligand to give an error for those.", "scatter": "Independent searches of one solute's outer waters scatter by about 6 kJ/mol, which here is a standard deviation of about 0.08 in the value.", "standard potential against the hydrogen electrode, in V": {"ωB97M-V": 0.5, "PBE0-D3(BJ)": 0.28, "r²SCAN-D4": -0.1}, "agreement": "The 3 methods differ in sign, and span 0.60, or 120% of ωB97M-V's value. They share the structures and the model of the water, whose errors aren't in that spread."}, {"model": "with no outer waters", "equation": "[VOF₃(H₂O)]⁻ + H₂O + H⁺ + e⁻ ⇌ [VF₃(OH)(H₂O)₂]⁻", "known_error": "Against 76 potentials that were measured, or follow from measured constants, ωB97M-V's values with no outer waters were 0.47 V off on average (83% of their mean size), with a mean error of +0.43. The other methods' average misses were: PBE0-D3(BJ) 0.36, r²SCAN-D4 0.27, LC-ωPBE-D3(BJ) 0.44, CCSD(T) 0.29 (on 12). Between like-charged cases that differ only in the ion or the ligand, the 104 changes were off by 29% of their measured mean size, and 99% of the 83 of 0.2 V or more had the right sign. Within one oxidation state, the 46 changes were off by 18% of their measured mean size, and 100% of the 35 of 0.2 V or more had the right sign. The check of ωB97M-V, whose marks were 0.3 V, 50% and 85%, was missed. For the 6 with this case's charges, the mean error was +0.29, with a standard deviation of 0.45. For the 3 with this ion, the mean error was +0.51. Too few have this ligand to give an error for those.", "standard potential against the hydrogen electrode, in V": {"ωB97M-V": 0.24, "PBE0-D3(BJ)": 0.05, "r²SCAN-D4": -0.37, "LC-ωPBE-D3(BJ)": 0.15}, "agreement": "The 4 methods differ in sign, and span 0.61, or 254% of ωB97M-V's value. They share the structures and the model of the water, whose errors aren't in that spread.", "in_another_continuum": {"ωB97M-V in C-PCM": 0.21}}], "change_per_unit_of_pH_V": -0.059, "free_energy's_parts_kJ_per_mol, with H₂ as the reductant": {"ωB97M-V energy in a vacuum": -23.4, "ωB97M-V SMD solvation": -50.8, "B3LYP-D4 nuclear motion, with spin and symmetry": 50.9, "total with no outer waters": -23.3, "ωB97M-V change to the model with outer waters": -24.7, "total with 12 outer waters": -48.0}, "species": [{"species": "[VOF₃(H₂O)]⁻", "spin": "doublet", "spins_tried": ["doublet"], "ωB97M-V_⟨S²⟩": 0.76, "coordination_number": 5, "shape": "distorted trigonal bipyramidal", "opposite_each_other": ["F and H₂O"], "bonds_to_the_centre": [{"donor": "F", "B3LYP-D4_lengths_Å": [1.872, 1.872, 1.881], "ωB97M-V_bond_orders": [0.52, 0.52, 0.52]}, {"donor": "O", "B3LYP-D4_lengths_Å": [1.604], "ωB97M-V_bond_orders": [1.91]}, {"donor": "H₂O", "B3LYP-D4_lengths_Å": [2.119], "ωB97M-V_bond_orders": [0.28]}], "ωB97M-V_charges_e": {"V": 1.51, "F, on average": -0.67, "O": -0.67, "H₂O": 0.16}, "ωB97M-V_spin_on_the_centre": 1.05, "most_positive_proton": {"on": "O", "ωB97M-V_charge_e": 0.436, "B3LYP-D4_bond_length_Å": 0.972}, "ωB97M-V_levels_eV": {"highest filled": -9.103, "lowest empty": 0.794}, "ωB97M-V_dipole_D": 9.08, "ωB97M-V_SMD_solvation_energy_kJ_per_mol": -308.6, "B3LYP-D4_zero_point_energy_kJ_per_mol": 87.5, "symmetry_number": 1, "searched": {"relaxations by the learned potential": 352, "constitutions ranked by DFT": 13, "forms that DFT began to relax": 18}, "other_forms": [{"form": "[VOF₃(H₂O)₂]⁻", "spin": "doublet", "shape": "octahedral", "donors": {"F": 3, "H₂O": 2, "O": 1}, "free_energy_above_it_with_no_outer_waters_kJ_per_mol": {"ωB97M-V": 11.8, "PBE0-D3(BJ)": 17.9, "r²SCAN-D4": 11.8, "LC-ωPBE-D3(BJ)": 16.9}}], "B3LYP-D4_harmonic_wavenumbers_cm⁻¹": "69 141 178 197 223 232 268 282 326 397 492 539 545 623 1006 1560 3740 3818", "B3LYP-D4_atoms_Å": "V 0.000 0.000 0.000; F 1.711 -0.151 -0.765; F -0.195 -1.853 -0.182; F -0.326 1.459 -1.127; O 0.286 0.445 1.514; O -2.117 -0.078 0.037; H -2.506 -0.954 -0.122; H -2.571 0.543 -0.557", "forms_compared_with_outer_waters": {"about": "Each is from its own search, and as DFT left it. Their free energies are by ωB97M-V and the learned potential's vibrations, and are unsure by about 10 kJ/mol. ", "forms": [{"form": "[VOF₃(H₂O)]⁻", "spin": "doublet", "shape": "square pyramidal", "donors": {"F": 3, "O": 1, "H₂O": 1}, "free_energy_kJ_per_mol": 0}, {"form": "[VOF₃(H₂O)₂]⁻", "spin": "doublet", "shape": "octahedral", "donors": {"F": 3, "H₂O": 2, "O": 1}, "free_energy_kJ_per_mol": 12}]}, "its_clusters_with_outer_waters": [{"hydrogen_bonds_given_to_the_outer_waters": 2, "hydrogen_bonds_taken_from_them": 6, "ωB97M-V_charge_on_them_e": -0.14, "B3LYP-D4_bonds_to_the_centre_Å": {"F": [1.873, 1.895, 1.895], "O": [1.607], "H₂O": [2.036]}, "ωB97M-V_chemical_potential_less_that_with_no_outer_waters_kJ_per_mol": -14.9}], "the_first_cluster's_B3LYP-D4_atoms_Å": "V 0.000 0.000 0.000; F 1.822 -0.360 -0.380; F -0.228 -1.854 0.129; F 0.122 1.319 -1.355; O 0.011 0.685 1.454; O -1.976 0.034 -0.489; H -2.633 -0.456 0.086; H -2.359 0.936 -0.635; O 2.342 2.179 2.218; H 2.832 2.052 1.372; H 1.534 1.645 2.089; O -3.854 0.484 3.207; H -4.709 0.889 3.416; H -3.298 1.221 2.847; O 1.423 4.665 1.384; H 1.728 3.817 1.785; H 0.493 4.775 1.683; O -2.216 2.342 2.025; H -1.409 1.797 1.906; H -2.604 2.381 1.121; O -3.057 2.526 -0.641; H -3.999 2.700 -0.788; H -2.578 3.394 -0.773; O -2.071 -3.338 1.491; H -2.792 -2.677 1.422; H -1.337 -2.890 1.022; O 3.427 1.791 -0.338; H 2.852 0.999 -0.453; H 2.976 2.495 -0.831; O 0.955 3.911 -1.229; H 1.178 4.144 -0.294; H 0.712 2.963 -1.213; O -1.296 4.919 1.960; H -1.675 5.486 2.648; H -1.657 4.011 2.118; O -1.663 4.806 -0.828; H -0.747 4.534 -1.076; H -1.590 5.009 0.131; O -1.729 1.913 -3.300; H -2.433 2.147 -2.671; H -0.998 1.658 -2.702; O -3.784 -1.163 1.069; H -3.902 -0.575 1.864; H -4.659 -1.238 0.659"}, {"species": "[VF₃(OH)(H₂O)₂]⁻", "spin": "triplet", "spins_tried": ["triplet"], "ωB97M-V_⟨S²⟩": 2.006, "coordination_number": 6, "shape": "distorted octahedral", "opposite_each_other": ["F and F", "F and H₂O", "H₂O and OH"], "bonds_to_the_centre": [{"donor": "F", "B3LYP-D4_lengths_Å": [1.907, 1.909, 1.937], "ωB97M-V_bond_orders": [0.49, 0.48, 0.45]}, {"donor": "OH", "B3LYP-D4_lengths_Å": [1.9], "ωB97M-V_bond_orders": [0.69]}, {"donor": "H₂O", "B3LYP-D4_lengths_Å": [2.196, 2.267], "ωB97M-V_bond_orders": [0.22, 0.19]}], "ωB97M-V_charges_e": {"V": 1.49, "F, on average": -0.71, "H₂O, on average": 0.11, "OH": -0.59}, "ωB97M-V_spin_on_the_centre": 1.92, "most_positive_proton": {"on": "O", "ωB97M-V_charge_e": 0.428, "B3LYP-D4_bond_length_Å": 0.971}, "ωB97M-V_levels_eV": {"highest filled": -8.208, "lowest empty": 0.71}, "ωB97M-V_dipole_D": 14.59, "ωB97M-V_SMD_solvation_energy_kJ_per_mol": -390.2, "B3LYP-D4_zero_point_energy_kJ_per_mol": 175.1, "symmetry_number": 1, "searched": {"relaxations by the learned potential": 352, "constitutions ranked by DFT": 11, "forms that DFT began to relax": 18}, "other_forms": [{"form": "[VF₃(OH)(H₂O)]⁻", "spin": "triplet", "shape": "trigonal bipyramidal", "donors": {"F": 3, "OH": 1, "H₂O": 1}, "free_energy_above_it_with_no_outer_waters_kJ_per_mol": {"ωB97M-V": -3.8, "PBE0-D3(BJ)": -11.4, "r²SCAN-D4": -5.6, "LC-ωPBE-D3(BJ)": -9.9}}, {"form": "[VF₃(OH)]⁻", "spin": "triplet", "shape": "tetrahedral", "donors": {"F": 3, "OH": 1}, "free_energy_above_it_with_no_outer_waters_kJ_per_mol": {"ωB97M-V": 11.6, "PBE0-D3(BJ)": -0.8, "r²SCAN-D4": 14.6, "LC-ωPBE-D3(BJ)": 2.0}}], "B3LYP-D4_harmonic_wavenumbers_cm⁻¹": "74 100 108 126 146 157 178 199 209 227 235 243 290 354 391 404 431 465 485 526 551 564 717 1557 1565 3753 3758 3787 3830 3837", "B3LYP-D4_atoms_Å": "V 0.000 0.000 0.000; F -1.370 -1.148 0.746; F 0.977 -1.379 -0.887; F -1.004 1.620 0.066; O 1.549 1.299 -0.858; O 0.901 0.060 1.672; O -1.102 -0.121 -1.977; H 2.040 0.894 -1.591; H 1.701 0.607 1.666; H -0.563 -0.557 -2.656; H -1.338 0.744 -2.349; H 1.210 2.141 -1.203", "forms_compared_with_outer_waters": {"about": "Each is from its own search, and as DFT left it. Their free energies are by ωB97M-V and the learned potential's vibrations, and are unsure by about 10 kJ/mol. ", "forms": [{"form": "[VF₃(OH)(H₂O)₂]⁻", "spin": "triplet", "shape": "octahedral", "donors": {"F": 3, "H₂O": 2, "OH": 1}, "free_energy_kJ_per_mol": 0}, {"form": "[VF₃(OH)(H₂O)]⁻", "spin": "triplet", "shape": "trigonal bipyramidal", "donors": {"F": 3, "OH": 1, "H₂O": 1}, "free_energy_kJ_per_mol": 7}]}, "its_clusters_with_outer_waters": [{"hydrogen_bonds_given_to_the_outer_waters": 4, "hydrogen_bonds_taken_from_them": 8, "ωB97M-V_charge_on_them_e": -0.22, "B3LYP-D4_bonds_to_the_centre_Å": {"F": [1.942, 1.956, 1.957], "OH": [1.912], "H₂O": [2.128, 2.141]}, "ωB97M-V_chemical_potential_less_that_with_no_outer_waters_kJ_per_mol": -30.5}], "the_first_cluster's_B3LYP-D4_atoms_Å": "V 0.000 0.000 0.000; F -1.827 -0.604 0.357; F 0.490 -1.792 -0.565; F -0.566 1.859 0.225; O 1.991 0.600 -0.510; O 0.506 -0.209 1.832; O -0.436 0.416 -2.041; H 2.349 0.141 -1.315; H -0.262 -0.139 2.420; H -0.300 -0.300 -2.705; H -1.264 0.917 -2.217; H 2.115 1.577 -0.678; O 4.236 -2.244 1.543; H 3.443 -2.268 2.135; H 4.386 -1.282 1.407; O 1.060 3.509 1.569; H 0.378 2.939 1.142; H 1.549 2.884 2.151; O 4.231 0.523 1.147; H 4.931 1.033 0.712; H 3.475 0.519 0.515; O -2.485 2.213 -1.711; H -1.876 2.298 -0.946; H -3.183 1.602 -1.379; O 2.324 1.423 2.994; H 1.648 0.824 2.573; H 3.126 1.257 2.453; O -4.112 0.269 -0.562; H -3.269 -0.120 -0.208; H -4.446 -0.384 -1.195; O 2.399 3.237 -0.789; H 3.346 3.430 -0.709; H 2.008 3.476 0.091; O 2.788 -0.318 5.094; H 3.740 -0.350 5.270; H 2.678 0.389 4.410; O 1.972 -2.153 3.101; H 2.275 -1.630 3.877; H 1.429 -1.504 2.587; O 2.950 -2.874 -0.815; H 3.453 -2.676 0.014; H 2.038 -2.554 -0.632; O 0.459 -1.825 -3.311; H 1.375 -1.481 -3.362; H 0.396 -2.093 -2.371; O 3.013 -0.837 -2.581; H 3.872 -0.587 -2.952; H 3.179 -1.624 -1.996"}], "run_times": ["a search by a learned potential (OrbMol-v2, with a cheap continuum), with single points and forces by B3LYP-D4 in C-PCM water in PySCF, 2 runs (11 to 12 atoms): 134 to 176 s each on 8 vCPUs (AMD EPYC).", "relaxation of the likeliest forms by B3LYP-D4 in C-PCM water, in PySCF, 4 runs (11 to 12 atoms): 420 to 613 s each on 8 vCPUs (AMD EPYC, Intel Xeon).", "a search by a learned potential (OrbMol-v2, with a cheap continuum and a closed-shell stand-in for the centre), with single points and forces by B3LYP-D4 in C-PCM water in PySCF, 2 runs (11 to 12 atoms): 142 to 143 s each on 8 vCPUs (AMD EPYC).", "a search by a learned potential (OrbMol-v2, with a cheap continuum), with single points by B3LYP-D4 in C-PCM water in PySCF (3 atoms): 18 s on 8 vCPUs (AMD EPYC).", "relaxation of the likeliest forms by B3LYP-D4 in C-PCM water, in PySCF (3 atoms): 17 s on 4 vCPUs (AMD EPYC).", "vibrations by B3LYP-D4 in C-PCM water, in PySCF, 5 runs (2 to 9 atoms): 5 to 192 s each on 4 vCPUs (AMD EPYC).", "def2-TZVPD single points in PySCF, in four functionals in SMD water, and in ωB97M-V also in C-PCM and a vacuum, 14 runs (2 to 12 atoms): 5 to 446 s each on 4 vCPUs (AMD EPYC, Intel Xeon).", "vibrations by B3LYP-D4 in C-PCM water, in PySCF, 2 runs (11 to 12 atoms): 131 to 174 s each on 16 vCPUs (AMD EPYC, Intel Xeon).", "a search of outer waters by a learned potential (OrbMol-v2, with a cheap continuum), 4 runs (44 to 48 atoms): 479 to 1,029 s each on 32 vCPUs (AMD EPYC, Intel Xeon).", "relaxation with outer waters by B3LYP-D4 in C-PCM water, in PySCF, 8 runs (44 to 48 atoms): 886 to 2,184 s each on 16 vCPUs (AMD EPYC, Intel Xeon).", "a search of outer waters by a learned potential (OrbMol-v2, with a cheap continuum), with a closed-shell stand-in for the centre, 4 runs (44 to 48 atoms): 898 to 1,150 s each on 32 vCPUs (AMD EPYC, Intel Xeon).", "def2-TZVPD single points in PySCF, in three functionals in SMD water, 4 runs (44 to 48 atoms): 1,009 to 1,201 s each on 16 vCPUs (AMD EPYC).", "vibrations with outer waters by B3LYP-D4 in C-PCM water, in PySCF, 4 runs (44 to 48 atoms): 1,525 to 2,147 s each on 32 vCPUs (AMD EPYC, Intel Xeon).", "relaxation by B3LYP-D4 in C-PCM water, in PySCF (2 atoms): 17 s on 4 vCPUs (AMD EPYC)."]}